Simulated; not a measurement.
{"formula": "Na2PbCeSe4", "space_group": "P2/m", "property": "orbital make-up of the electronic states", "method": {"name": "r²SCAN+rVV10, with Löwdin's projections of the states", "program": "our DFT code", "known_error": "In our tests on 61 crystals, our DFT code and VASP agreed within 0.05 eV on a centre and 1 point on a share nine times in ten, but another choice of orbitals often changes a share by 10 to 60% of itself, and typically moves a centre by 0.1 eV, or by 0.3 for an early metal's d and 0.7 for a metal's p."}, "notes": ["Our DFT code projects the states on free atoms' orbitals, made orthogonal by Löwdin's method, and our own script averages over energy, so counts and shares are approximate.", "A shell's centre is the mean energy of the middle 80% of its filled states, over all its element's atoms, and its marks are the means around their 10% and 90% points. Its count includes its share of the bonds, so a formally empty shell has one too.", "Energies are from the valence-band top, and states are counted down to −12 eV, or −17 for Pb 6s, Pb 6p, Ce 5d and Se 4p. A shell may have gaps between its marks, so its centre is a mean and needn't be a level. Weight in a distant band can pull a mark far out, and the centre too.", "The shares of the highest filled and the lowest empty state are means over any states that are degenerate with them. Those within 0.3 eV can differ, since a flatter band nearby can outweigh that state.", "The rest of the states lies in shells that aren't named, such as most elements' outer s, or in no orbital, as between the atoms. Most metals' empty p shells aren't projected on, so their neighbours' counts and shares take in part of that weight.", "The d shell of Ce is wide enough to take in part of the neighbours' states, so its weight in the filled states can be too high.", "These states are calculated without spin–orbit coupling, which would split Ce 4f, Pb 6p and Se 4p, and could mix or swap the make-up of the band edges.", "The remaining notes are on the crystal's structure and ground state.", "r²SCAN leaves the 4f electron of trivalent Ce at the Fermi level, which can make an insulator a metal. A partly filled 4f shell has several states in r²SCAN, and a calculation can end in one that is up to 0.1 eV per atom above the lowest.", "The ground state's two gaps alone don't show whether spin–orbit coupling has inverted the bands.", "Without spin–orbit coupling, the gap in r²SCAN+rVV10 of a compound of Pb, Bi or Po can be far wider than the real one, as it is in PbTe and Bi₂Te₃.", "With spin–orbit coupling a gap in r²SCAN+rVV10 is usually too narrow, unless the bands are inverted, so it needn't be nearer the real one than the gap without."], "caution": "The crystal's structure or ground state is in some doubt; see the notes after the results.", "values": {"filled_shells": {"Pb 6s": {"electrons_per_atom": 1.9, "centre_eV": -6.72, "lower_mark_eV": -9.1, "upper_mark_eV": -0.6}, "Pb 6p": {"electrons_per_atom": 1.6, "centre_eV": null, "lower_mark_eV": null, "upper_mark_eV": -1.6}, "Ce 5d": {"electrons_per_atom": 2.1, "centre_eV": null, "lower_mark_eV": null, "upper_mark_eV": -1.2}, "Ce 4f": {"electrons_per_atom": 1.0, "centre_eV": -1.13, "lower_mark_eV": -2.0, "upper_mark_eV": -0.3}, "Se 4p": {"electrons_per_atom": 4.7, "centre_eV": -1.93, "lower_mark_eV": -3.2, "upper_mark_eV": -0.8}}, "shares_within_0.3_eV_of_the_valence_band_top_percent": {"Se 4p": 62, "Pb 6s": 15, "Ce 4f": 14, "Ce 5d": 6, "Pb 6p": 1, "the rest": 2}, "shares_within_0.3_eV_of_the_conduction_band_bottom_percent": {"Ce 4f": 97, "Se 4p": 2, "Ce 5d": 1}, "shares_of_the_highest_filled_state_percent": {"Se 4p": 57, "Ce 4f": 25, "Pb 6s": 15, "Ce 5d": 1, "the rest": 2}, "shares_of_the_lowest_empty_state_percent": {"Ce 4f": 99, "the rest": 1}}, "structure": {"cell": {"a": 7.214, "b": 4.254, "c": 7.428, "beta": 109.41}, "sites": [["Na", "1a", 0, 0, 0], ["Na", "1f", 0, 0.5, 0.5], ["Pb", "1e", 0.5, 0.5, 0], ["Ce", "1g", 0.5, 0, 0.5], ["Se", "2m", 0.2601, 0, 0.7327], ["Se", "2n", 0.2643, 0.5, 0.2684]], "relaxed_in": "r²SCAN+rVV10", "starting_structure": "a calculated one from the Alexandria database"}, "ground_state": {"method": "r²SCAN+rVV10", "program": "our DFT code", "energy_above_hull_meV_per_atom": 13, "magnetic_order": "none"}, "notes_on_the_results": {"notes": ["Part of Pb 6p lies far down, among the s bands, which pull its lower mark down to −11.8 eV, and can pull its centre too, which comes out at −3.65 eV, so neither is given as a value.", "Part of Ce 5d lies far down, among the s bands, which pull its lower mark down to −11.8 eV, and can pull its centre too, which comes out at −3.33 eV, so neither is given as a value.", "The remaining notes are on the crystal's structure and ground state.", "Its Ce comes out tetravalent, with no moment, which is doubtful in a compound without N, O, F or Cl: in our tests Ce was trivalent in all 30 such compounds that had a gap and a measured structure, though most of their formulas ask for that. So the real crystal, if it exists, may have moments on Ce, and then a narrower gap or none, whatever the method's usual error."]}, "run_times": {"this_property": ["Our DFT code, r²SCAN+rVV10 single point with density of states (8 atoms, 140 k-points, 832-point k-mesh for the density of states): 18 s on 16 vCPUs (AMD EPYC)."]}}